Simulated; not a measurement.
{"defect": "interstitial N", "place": "1.4 Å from the electrode's outer plane at interface 1", "stack": "monoclinic HfO₂(010) between Mo(110) electrodes", "series": ["Interstitial N, in a stack of monoclinic HfO₂(010) between Mo(110) electrodes, by its depth", "Interstitials at interface 1, in a stack of monoclinic HfO₂(010) between Mo(110) electrodes, by the element", "Interstitial N at the interface, for monoclinic HfO₂ between electrodes, by the electrode"], "model": "The clean cell has 243 atoms and an area of 107 Å², with sides of 10.6 and 10.2 Å. It repeats the electrode and the oxide with no vacuum, so it's a shorted capacitor with two interfaces, whose outer planes of metal are 21.0 Å apart. The electrode is 5 atomic planes of bcc Mo(110). It's strained by +2.5% and −1.0% in the plane, to fit the oxide, which has r²SCAN's lattice. The oxide has its exact formula, with no further oxygen for the electrode. From interface 1 to 2, its planes of 8 cations have 8, 16, 16, 16, 16, 16, 16 and 8 O atoms before, between and after them. The learned potential PET-MAD annealed its faces from 2200 K, with springs that kept the electrode whole and the layers from mixing. r²SCAN took the lowest of 3 such stacks, tried 14 local disturbances on it (none of the last round lowered it by over 0.06 eV), and relaxed its atoms and period. It is one model, and a real interface has many structures.", "method": "Plane-wave PAW DFT, with waves that fade out about a cutoff of 510 eV and end at 561, a shifted 2×2×1 k-mesh and 0.2 eV of Gaussian smearing, extrapolated to none. The meta-GGA r²SCAN relaxed all the atoms. The screened hybrid HSE06, the meta-GGA LAK and the GGA PBEsol are single points on its structures. Each functional's last run had a search for lower electronic states, and a free spin unless a note says otherwise. A hybrid gives the oxide the widest gap of these, and is the least suited to the metal. The learned potential PET-MAD tried it in 14 voids of this region, and relaxed 26 more starts around the best. r²SCAN relaxed 3 of the resulting forms. Before r²SCAN's lowest form was chosen, another learned potential relaxed 64 distortions of the best so far, and r²SCAN relaxed 2 of the new forms that it gave. The lattice is the clean stack's. Every formation energy includes r²SCAN's step to a 4×4×1 mesh, which is −0.05 eV. The oxide's band edges are its bulk's in the same functional, lined up by the potential at its inner atoms. The cell is neutral, so any charge on the defect comes from the electrodes, whose Fermi level sets it. Every value is for this cell's 9.4 × 10¹³ defects per cm², with no correction to a lone defect. Inside the oxide that density favours smaller charges, lowers a positive defect's levels and raises a negative one's. No value has vibrations or temperature.", "known_errors": "Against 10 measured barriers for electrons, in stacks with stoichiometric interfaces, HSE06 was 1.34 eV off on average (42% of their size), mostly too low. That failed our check, as it did no better between like cases than predicting no change. Against 8 measured barriers for electrons, in stacks with oxidised interfaces, HSE06 was 0.80 eV off on average (25% of their size), mostly too low. That failed our check, as it did no better between like cases than predicting no change. A defect's shift of the barrier had the measured sign in 9 of 9 cases in HSE06, as a median over sites, though 7 of those medians were under 0.1 eV. No formation energy or size of a shift was checked. Where this model's barriers differ from a real gate's, a defect inside the oxide can take another charge there, and its energy differs by about its charge times that. In r²SCAN, doubling the cell's area (at one k-point) lowered the formation energies of charged defects inside the oxide by 0.07 to 0.21 eV in HfO₂ (four cases, averaging 3.5% of their mean size) and by 0.4 to 0.5 eV in SiO₂ (three, 23%). It moved two in amorphous Al₂O₃ by −0.1 and +0.7 eV, the second of which had rebuilt the small cell's glass, and two at an interface by up to 0.06 eV. A harder search, from other random starts, agreed within 0.02 eV in 22 of 23 sampled cases, and lowered one O vacancy in a glass by 1.4 eV (23%). Both used only PET-MAD. Further starts from another learned potential lowered 5 of 50 cases by over 0.1 eV, by a median of 0.4 eV (19%) and up to 4.8, and the method says whether this case had those. No search annealed, so a lower form can still be missed, above all in a glass.", "conventions": "A formation energy exchanges atoms with N₂ molecules. Edges and peaks count from the Fermi level, and the near atoms' places from the defect, with z rising through the oxide from interface 1 to 2. The barrier runs from the Fermi level to the oxide's conduction edge. The bands' shift fades towards a far electrode because the two are shorted. The barrier's shift follows that of the bands back to the nearer interface, and a positive one raises the electrode's effective work function. A peak is one in the density of Kohn–Sham states on the oxide's atoms near the defect, between −5 and +2.8 eV, and isn't a charge transition level. An orbital of both spins that lay wholly on those atoms would count as two states.", "formation_energy_eV": {"HSE06": -2.65, "LAK": -2.62, "r²SCAN": -2.83, "PBEsol": -2.85}, "electron_barrier_of_the_clean_interface_eV": {"HSE06": 1.49, "LAK": 1.26, "r²SCAN": 1.12, "PBEsol": 0.87}, "shift_of_that_barrier_eV": {"HSE06": 0.1, "LAK": 0.08, "r²SCAN": 0.08, "PBEsol": 0.08}, "agreement_of_the_functionals": {"formation_energy": "the same sign in all, with a spread of 0.23 eV, or 8% of its mean size", "shift_of_the_barrier": "the same sign in all, with a spread of 0.02 eV, or 24% of its mean size"}, "relaxed_structure": {"r²SCAN": {"bonds_angstrom": {"N244": {"Mo72": 2.12, "Hf89": 2.14, "Mo67": 2.14, "Mo63": 2.15, "Hf86": 2.25}}, "largest_move_of_a_host_atom_angstrom": {"within 5 Å": 0.17, "beyond": 0.06}, "near_atoms_angstrom": {"N244": [0.0, 0.0, 0.0], "Mo72": [1.04, 1.21, -1.39], "Hf89": [1.16, 0.78, 1.61], "Mo67": [-1.61, 0.51, -1.31], "Mo63": [0.87, -1.52, -1.25], "Hf86": [-1.12, -1.63, 1.07], "O99": [-0.21, -0.61, 2.64], "O81": [1.13, 2.5, 0.38], "O77": [-2.77, -0.66, 0.11], "O83": [0.54, -2.86, 0.51], "Mo66": [-2.21, -2.18, -1.52], "Mo51": [-0.47, -0.5, -3.5], "O105": [0.23, 1.82, 3.08], "O92": [-2.35, 1.73, 2.12], "O103": [2.43, -0.63, 2.61], "Mo75": [3.45, -0.85, -1.39], "Mo61": [-1.51, 3.18, -1.47]}}}, "other_minima_without_the_electronic_search": {"r²SCAN": [{"eV_higher": 1.26, "bonded_to": "three Mo and two Hf"}]}, "electrons": {"HSE06": {"oxide_edges_nearest_the_defect_in_the_clean_stack_eV": {"valence": -4.2, "conduction": 1.49}, "those_edges_as_the_layer_of_defects_shifts_them_eV": {"valence": -4.15, "conduction": 1.53}, "peaks_that_it_adds_in_that_gap": "none found", "bader_electrons_gained_by_the_electrode": -1.27, "bader_charges": {"N244": -1.67, "Mo72": 0.45, "Hf89": 2.62, "Mo67": 0.51, "Mo63": 0.47, "Hf86": 2.53}, "their_changes_from_the_clean_stack": {"Mo72": 0.45, "Hf89": 0.17, "Mo67": 0.31, "Mo63": 0.39, "Hf86": 0.12}, "spin_on_the_near_atoms_muB": 0.0, "shift_of_the_oxide's_bands_eV_by_distance_from_that_interface": {"4 Å": 0.06, "8 Å": 0.07, "11 Å": 0.05, "14 Å": 0.03, "17 Å": 0.01}}, "LAK": {"oxide_edges_nearest_the_defect_in_the_clean_stack_eV": {"valence": -3.54, "conduction": 1.26}, "those_edges_as_the_layer_of_defects_shifts_them_eV": {"valence": -3.5, "conduction": 1.3}, "peaks_that_it_adds_in_that_gap": "none found", "bader_electrons_gained_by_the_electrode": -1.3, "bader_charges": {"N244": -1.71, "Mo72": 0.45, "Hf89": 2.63, "Mo67": 0.51, "Mo63": 0.48, "Hf86": 2.54}, "their_changes_from_the_clean_stack": {"Mo72": 0.48, "Hf89": 0.18, "Mo67": 0.31, "Mo63": 0.4, "Hf86": 0.12}, "spin_on_the_near_atoms_muB": 0.0, "shift_of_the_oxide's_bands_eV_by_distance_from_that_interface": {"4 Å": 0.05, "8 Å": 0.05, "11 Å": 0.04, "14 Å": 0.03, "17 Å": 0.01}}, "r²SCAN": {"oxide_edges_nearest_the_defect_in_the_clean_stack_eV": {"valence": -3.47, "conduction": 1.12}, "those_edges_as_the_layer_of_defects_shifts_them_eV": {"valence": -3.43, "conduction": 1.15}, "peaks_that_it_adds_in_that_gap": "none found", "bader_electrons_gained_by_the_electrode": -1.23, "bader_charges": {"N244": -1.65, "Mo72": 0.45, "Hf89": 2.57, "Mo67": 0.51, "Mo63": 0.48, "Hf86": 2.48}, "their_changes_from_the_clean_stack": {"Mo72": 0.44, "Hf89": 0.18, "Mo67": 0.31, "Mo63": 0.39, "Hf86": 0.13}, "spin_on_the_near_atoms_muB": 0.0, "shift_of_the_oxide's_bands_eV_by_distance_from_that_interface": {"4 Å": 0.05, "8 Å": 0.06, "11 Å": 0.04, "14 Å": 0.03, "17 Å": 0.01}}, "PBEsol": {"oxide_edges_nearest_the_defect_in_the_clean_stack_eV": {"valence": -3.1, "conduction": 0.87}, "those_edges_as_the_layer_of_defects_shifts_them_eV": {"valence": -3.07, "conduction": 0.9}, "peaks_that_it_adds_in_that_gap": "none found", "bader_electrons_gained_by_the_electrode": -1.15, "bader_charges": {"N244": -1.56, "Mo72": 0.43, "Hf89": 2.45, "Mo67": 0.49, "Mo63": 0.45, "Hf86": 2.35}, "their_changes_from_the_clean_stack": {"Mo72": 0.4, "Hf89": 0.17, "Mo67": 0.3, "Mo63": 0.37, "Hf86": 0.13}, "spin_on_the_near_atoms_muB": 0.0, "shift_of_the_oxide's_bands_eV_by_distance_from_that_interface": {"4 Å": 0.05, "8 Å": 0.05, "11 Å": 0.04, "14 Å": 0.02, "17 Å": 0.01}}}, "run_times": ["survey of an interstitial's places with the learned potential PET-MAD (244 atoms): 204 s on 16 vCPUs (AMD EPYC).", "search of the defect's forms with the learned potential PET-MAD (244 atoms): 384 s on 16 vCPUs (AMD EPYC).", "relaxation with r²SCAN, 6 runs (243 to 244 atoms): 127 to 869 s each on 16 vCPUs (AMD EPYC, Intel Xeon).", "single point with r²SCAN, 4 runs (243 to 244 atoms): 264 to 983 s each on 32 vCPUs (AMD EPYC).", "relaxations with a learned potential, and not DFT (244 atoms): 13 s on one shared H100.", "single point with HSE06, 2 runs (243 to 244 atoms): 222 to 278 s each on one H200.", "single point with LAK, 2 runs (243 to 244 atoms): 887 to 1,349 s each on 32 vCPUs (AMD EPYC).", "single point with PBEsol, 2 runs (243 to 244 atoms): 430 to 694 s each on 32 vCPUs (AMD EPYC)."]}